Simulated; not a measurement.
{"formula": "RbK2Cu2F7", "space_group": "I4/mmm", "property": "Bader charges", "method": {"name": "r²SCAN+U (U = 3 eV on Cu), with Bader's analysis of the density", "program": "our DFT code", "known_error": "In our tests on over 100 crystals, our DFT code's and VASP's mean charges of an element differed by 0.01 e in the median, and by about 0.3 e at most, in perchlorates, where our DFT code's match a calculation with all the electrons."}, "notes": ["A Bader charge is not an oxidation state: in a salt it's usually smaller, and in an alloy it also counts how the atoms share the space.", "Our own script averages the atoms' charges, and gives any maximum of the density on a bond between two like atoms of a non-metal or metalloid to those atoms.", "The remaining notes are on the crystal's structure and ground state.", "In our tests on five chlorides and bromides, the gap in r²SCAN with a U was up to 1.5 eV too narrow. We have tested no fluoride, whose gap may be several eV too narrow.", "r²SCAN+U can choose the wrong magnetic order, or give one to a crystal that really has none."], "caution": "The crystal's structure or ground state is in some doubt; see the notes after the results.", "structure": {"cell": {"a": 4.174, "c": 20.31}, "sites": [["Rb", "2a", 0, 0, 0], ["K", "4e", 0, 0, 0.1816], ["Cu", "4e", 0, 0, 0.4033], ["F", "2b", 0, 0, 0.5], ["F", "4e", 0, 0, 0.3104], ["F", "8g", 0, 0.5, 0.0971]], "relaxed_in": "r²SCAN+U (U = 3 eV on Cu)", "starting_structure": "a calculated one from the Alexandria database"}, "values": {"mean_charges_e": {"Rb": 0.9, "K": 0.89, "Cu": 1.44, "F": -0.8}, "mean_basin_volumes_Å3": {"Rb": 21.2, "K": 19.2, "Cu": 8.6, "F": 14.0}}, "ground_state": {"method": "r²SCAN+U", "program": "our DFT code", "energy_above_hull_meV_per_atom": 23, "magnetic_order": "antiferromagnetic"}, "notes_on_the_results": {"notes": ["The remaining notes are on the crystal's structure and ground state.", "In rougher runs, whose k-points may differ, another magnetic order lies only 2.8 meV per Cu above the one that is given, and has a gap in r²SCAN+U that is about 0.4 eV narrower."]}, "run_times": {"this_property": ["Our DFT code, r²SCAN+U single point with Bader charges (24 atoms, 128 k-points, spin-polarised): 76 s on 16 vCPUs (Intel Xeon)."]}}